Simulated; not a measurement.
{"formula": "La2Cu2O5", "space_group": "Cc", "property": "magnetic ground state among collinear orders", "method": {"name": "r²SCAN+U (U = 3 eV on Cu)", "program": "dft", "known_error": "It can choose the wrong order, or give one to a crystal that really has none, and on three antiferromagnets of divalent Cu in our tests, r²SCAN with a U made the strongest coupling 1.3 to 1.9 times the measured one. Its competing phases and elements may have used any of our builds. Put on one zero, their energies agreed within 0.13 meV per atom in nine of ten, but about one magnetic run in fifty ended in another state."}, "notes": ["The moments are spins alone, and a site's is that within a sphere whose radius is about 0.4 of its atom's shortest bond.", "A label such as Cu1 counts that element's sites, in the structure's order.", "In our tests on ten oxides and oxychlorides of divalent Cu, the gap in r²SCAN with a U missed measured ones by 0.4 eV on average, and was from 1.0 too narrow to 0.4 too wide.", "With a U, an order of the d orbitals can distort a crystal far more than it really does."], "caution": "Some of these results are doubtful; see the notes after them.", "values": {"magnetic_order": "antiferromagnetic", "kind_of_order_is_decided_in_this_method": true, "net_moment_μB_per_formula_unit": 0.0, "site_moments_μB": {"Cu1": [0.61, -0.61], "Cu2": [0.62, -0.62], "O4": [0.04, -0.04], "O5": [0.06, -0.06], "O3": [0.06, -0.06]}, "list_of_orders": [{"order": "spins opposed in all of the Cu–Cu pairs at 3.55 Å, all at 3.79 Å and none at 4.15 Å", "energy_meV_per_magnetic_atom": -76}, {"order": "spins opposed in none of the Cu–Cu pairs at 3.55 Å, all at 3.79 Å and half at 4.15 Å", "energy_meV_per_magnetic_atom": -74}, {"order": "the ground state's order (spins opposed in all of the Cu–Cu pairs at 3.55 Å, all at 3.79 Å and half at 4.15 Å)", "energy_meV_per_magnetic_atom": -73}, {"order": "spins opposed in all of the Cu–Cu pairs at 3.55 Å, all at 3.79 Å and all at 4.15 Å", "energy_meV_per_magnetic_atom": -70}, {"order": "parallel spins", "energy_meV_per_magnetic_atom": 0}]}, "structure": {"cell": {"a": 17.548, "b": 5.352, "c": 5.332, "beta": 107.51}, "sites": [["La", "4a", 0, 0.2456, 0], ["La", "4a", 0.2249, 0.2533, 0.2355], ["Cu", "4a", 0.1126, 0.2503, 0.6165], ["Cu", "4a", 0.3627, 0.2112, 0.8295], ["O", "4a", 0.1074, 0.4655, 0.3268], ["O", "4a", 0.1182, 0.0311, 0.9031], ["O", "4a", 0.2533, 0.2741, 0.7628], ["O", "4a", 0.3628, 0.1749, 0.4472], ["O", "4a", 0.4719, 0.2769, 0.9874]], "relaxed_in": "r²SCAN+U (U = 3 eV on Cu)", "starting_structure": "a calculated one from the Materials Project"}, "ground_state": {"method": "r²SCAN+U", "program": "dft", "energy_above_hull_meV_per_atom": 72}, "notes_on_the_results": {"notes": ["By their coarse meshes of k-points, the list's energies can be several meV off.", "With no atom moved, an order that alternates from cell to cell lies 2.2 meV per Cu lower than the order that the search found.", "The crystal's relaxation began in space group Ima2 with 18 atoms in the primitive cell, and didn't keep that symmetry.", "Another structure of this formula, a measured one (COD 2005541) in space group Pbam, lies 54 meV per atom below the crystal.", "Spins are opposed in all of the Cu2–Cu2 pairs at 3.50 Å and in all of the Cu1–Cu1 pairs at 3.78 Å. The spins form (001) layers 1.1 to 1.5 Å apart, two up and two down. The pairs that O bridges at over 140° are Cu–O–Cu at 3.78 Å (163 to 165°), all opposed; and Cu–O–Cu at 4.19 Å (163 to 164°), half opposed.", "This is the lowest state found from 11 collinear starts. The list's distances and energies, per Cu, are from rougher runs with fewer k-points, on the structure to which parallel spins first relaxed. With the two compared states relaxed and with the full k-points, this state lies 80 meV per Cu below parallel spins. The order that is lowest in the list ends 2.9 meV per Cu above this one. It seems to lack the change of structure that this one has. So that difference may be no coupling of the spins, and the pattern of the opposed spins is in doubt. The list leaves out further states, from −36 up. In the list, the state at 0 is a metal.", "Parallel spins gain 7.7 meV per Cu by a distortion that changes the crystal's symmetry, to which an opposed order led, and the comparison allows for that.", "The electrons with a U may settle in several states, and this is the lowest that a search found in this cell. The orbitals with a U have less symmetry than the starting structure, and the atoms were free to follow."]}}